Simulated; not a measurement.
{"formula": "MgHf2Pd3", "space_group": "P4/mmm", "property": "Bader charges", "method": {"name": "r²SCAN, with Bader's analysis of the density", "program": "our DFT code", "known_error": "In our tests on over 100 crystals, our DFT code's and VASP's mean charges of an element differed by 0.01 e in the median, and by about 0.3 e at most, in perchlorates, where our DFT code's match a calculation with all the electrons."}, "notes": ["Sites are numbered by element in the order of the structure's list, and are given only where an element's atoms differ by 0.05 e or more.", "A Bader charge is not an oxidation state: in a salt it's usually smaller, and in an alloy it also counts how the atoms share the space.", "Our own script averages the atoms' charges, and gives any maximum of the density on a bond between two like atoms of a non-metal or metalloid to those atoms.", "Electrons between the atoms, as in an electride, count as an atom's unless the density has a maximum there.", "The values leave out spin–orbit coupling."], "structure": {"cell": {"a": 3.269, "c": 9.897}, "sites": [["Mg", "1a", 0, 0, 0], ["Hf", "2g", 0, 0, 0.3266], ["Pd", "1d", 0.5, 0.5, 0.5], ["Pd", "2h", 0.5, 0.5, 0.1682]], "relaxed_in": "r²SCAN", "starting_structure": "a calculated one from the Alexandria database"}, "values": {"mean_charges_e": {"Mg": 1.56, "Hf": 1.67, "Pd": -1.63}, "charges_of_unlike_sites_e": {"Pd1": -1.53, "Pd2": -1.68}, "mean_basin_volumes_Å3": {"Mg": 6.0, "Hf": 13.8, "Pd": 24.1}}, "ground_state": {"method": "r²SCAN", "program": "our DFT code", "energy_above_hull_meV_per_atom": 40, "magnetic_order": "none"}, "run_times": {"this_property": ["Our DFT code, r²SCAN single point with Bader charges (6 atoms, 864 k-points): 18 s on 4 vCPUs (AMD EPYC)."]}}